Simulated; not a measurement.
{"formula": "Hg2ZnTe3", "space_group": "Cc", "property": "point defect", "of": {"defect": "Li on Zn's site"}, "method": {"name": "r²SCAN+rVV10 supercell at one k-point, searched from several starting structures in PBEsol, corrected for its size, and set against HSE06's band edges", "program": "VASP 6.6.1, with our DFT code for the band edges and the permittivity, and pydefect 0.10.1 for the correction", "known_error": "Twenty-four acceptors' levels were 0.26 eV from measured ones on average, and mostly too deep; formation energies were 0.5 eV off for Schottky and Frenkel pairs, nearly all in halides, and a like calculation of neutral oxygen vacancies was 0.8 eV off."}, "notes": ["Charges from +1 to −1 were calculated, in a supercell of 48 atoms whose images lie 11.9 Å apart. There, at one mean-value k-point, away from Γ, VASP relaxed eight defect structures with PBEsol, and then, with r²SCAN+rVV10, the best at each charge that the defect held. A relaxation stops, often at its first step in the second functional, once it is predicted to gain under 4 meV more in the first or 8 meV in the second, and that gain is counted. One that runs out of steps may have up to 50 meV left. The size correction (after Kumagai and Oba) uses a static permittivity of 16.3 to 16.6 by axis, from our DFT code's perturbation theory with r²SCAN. That functional gives this crystal a direct gap of only 0.23 eV, so the permittivity is a rough one, from a coarse k-mesh that avoids the points of high symmetry.", "Only the nearest neighbours are listed, so longer bonds may be left out.", "The remaining notes are on the crystal's structure and ground state.", "With spin–orbit coupling a gap in r²SCAN+rVV10 is usually too narrow, so it needn't be nearer the real one than the gap without."], "caution": "The crystal's structure or ground state is in some doubt; see the notes after the results.", "structure": {"cell": {"a": 7.79, "b": 13.539, "c": 7.785, "beta": 109.25}, "sites": [["Hg", "4a", 0, 0.0847, 0], ["Hg", "4a", 0.0037, 0.2551, 0.4996], ["Zn", "4a", 0.0009, 0.42, 0.9984], ["Te", "4a", 0.1163, 0.4261, 0.3588], ["Te", "4a", 0.1212, 0.2603, 0.8824], ["Te", "4a", 0.1428, 0.0846, 0.3833]], "relaxed_in": "r²SCAN+rVV10", "starting_structure": "a calculated one from the Alexandria database"}, "values": {"host_band_gap_eV": 0.66, "stable_charges": [0, -1], "transition_levels": [{"charges": "0/-1", "above_valence_band_eV": 0.01, "below_conduction_band_eV": 0.65, "kind": "shallow acceptor"}], "formation_energy_with_fermi_level_at_valence_band_top_eV": {"0": 0.59, "-1": 0.61}, "formation_energy_with_fermi_level_in_mid_gap_eV": 0.28, "growth_for_these_energies": {"favours_the_defect": "most", "chemical_potentials_from_elements_at_0_K_eV": {"Li": -1.77, "Zn": -1.07}, "in_equilibrium_with": ["elemental Te", "solid ZnTe from the Materials Project", "solid Li₂Te from the Materials Project"]}}, "ground_state": {"method": "r²SCAN+rVV10", "program": "our DFT code", "energy_above_hull_meV_per_atom": 5, "magnetic_order": "none"}, "notes_on_the_results": {"notes": ["Aligned by the mean electrostatic potential, HSE06's valence-band top lies 0.21 eV below r²SCAN+rVV10's, and its conduction-band bottom 0.24 eV above r²SCAN+rVV10's, whose gap is 0.20 eV with the supercell's settings. Spin–orbit coupling is left out, and may narrow that gap by up to a few tenths of an eV. Unless it is said below, a deep level stays put while those edges move, so its depth changes by that edge's shift.", "The level (0/−1) is shallow: no deeper state of its hole was found by a search that began in PBEsol, and a hydrogen-like model with a calculated band mass of 0.29 free-electron masses binds it by roughly 0.014 eV.", "At a charge of −1, it has 4 Te at 2.67 Å, where Zn had 4 Te at 2.64 Å.", "These energies put the crystal 5 meV per atom above its competing phases of other formulas, which is within the functional's error, so it is taken as level with them, which narrows the chemical potentials' range or fixes them.", "With the Fermi level less than 0.05 eV below the conduction-band bottom its energy is below zero, so it would form until it had pushed the Fermi level back.", "The remaining notes are on the crystal's structure and ground state.", "In r²SCAN+rVV10, a gap as narrow as this crystal's is often half the real one, or less."]}, "run_times": {"this_property": ["Our DFT code, r²SCAN single point, 2 runs (12 atoms): 32 s (3×3×3 k-mesh) and 72 s (108 k-points) on 4 vCPUs (Intel Xeon).", "Our DFT code, r²SCAN single point with band energies, 4 runs (12 atoms): from 21 s (60 k-points, bands at 4 k-points) to 75 s (4×4×4 k-mesh, bands at 94 k-points) on 4 vCPUs, summing to 2.6 min.", "Our DFT code, HSE06 single point (12 atoms, 36 k-points): 1.7 min on 16 vCPUs (AMD EPYC).", "Our DFT code, HSE06 single point with band energies (12 atoms, 36 k-points, bands at 5 k-points): 4.6 min on 16 vCPUs (Intel Xeon).", "Our DFT code, r²SCAN DFPT permittivity and Born charges with their ground state (12 atoms, 3×3×3 k-mesh): 14 min on 4 vCPUs (AMD EPYC 9R45).", "Our DFT code, r²SCAN DFPT Γ-point phonons with their ground state (12 atoms, 3×3×3 k-mesh): 3.7 min on one H100 GPU.", "pydefect, finite-size charge corrections, 7 runs: 2 to 4 s each on 4 vCPUs (AMD EPYC), summing to 19 s.", "Its runs, timed or not, include those on the perfect crystal, and any on an element, but not those behind its hull of competing phases."]}}